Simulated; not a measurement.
{"formula": "Mn8O13F3", "space_group": "Pm", "property": "magnetic ground state among collinear orders", "method": {"name": "r²SCAN+U (U = 1.7 eV on Mn)", "program": "dft", "known_error": "On oxides and halides with a U in our tests, it told rightly whether a magnet has a net moment or is an antiferromagnet in 158 of 184, missed measured ordered moments by 0.3 μB on average, and gave an order to 10 of 11 that really have none. Its competing phases and elements may have used any of our builds. Put on one zero, their energies agreed within 0.13 meV per atom in nine of ten, but about one magnetic run in fifty ended in another state."}, "notes": ["The moments are spins alone, and a site's is that within a sphere whose radius is about 0.4 of its atom's shortest bond.", "A label such as Mn1 counts that element's sites, in the structure's order.", "In our tests on oxides, the gap in r²SCAN with a U missed measured ones by 0.5 eV on average, and was about as often too wide as too narrow."], "caution": "Some of these results are doubtful; see the notes after them.", "structure": {"cell": {"a": 4.548, "b": 5.838, "c": 9.088, "beta": 94.36}, "sites": [["Mn", "1a", 0, 0, 0], ["Mn", "1a", 0.0295, 0, 0.4867], ["Mn", "1b", 0.0285, 0.5, 0.9859], ["Mn", "1b", 0.0377, 0.5, 0.4824], ["Mn", "2c", 0.4981, 0.2413, 0.2482], ["Mn", "2c", 0.5665, 0.2512, 0.7209], ["O", "1a", 0.329, 0, 0.3418], ["O", "1a", 0.6787, 0, 0.1548], ["O", "1a", 0.742, 0, 0.631], ["O", "1b", 0.3249, 0.5, 0.3424], ["O", "1b", 0.7415, 0.5, 0.6324], ["O", "2c", 0.2048, 0.2506, 0.0948], ["O", "2c", 0.2291, 0.2512, 0.5843], ["O", "2c", 0.8333, 0.2505, 0.3893], ["O", "2c", 0.8396, 0.2491, 0.8835], ["F", "1a", 0.3685, 0, 0.8198], ["F", "1b", 0.3604, 0.5, 0.8261], ["F", "1b", 0.6824, 0.5, 0.1497]], "relaxed_in": "r²SCAN+U (U = 1.7 eV on Mn)", "starting_structure": "a calculated one from the Materials Project"}, "values": {"magnetic_order": "antiferromagnetic", "kind_of_order_is_decided_in_this_method": true, "net_moment_μB_per_formula_unit": 0.0, "site_moments_μB": {"Mn1": [3.25, -3.25], "Mn2": [2.85, -2.85], "Mn3": [3.3, -3.3], "Mn4": [2.71, -2.71], "Mn5": [2.69, -2.69], "Mn6": [2.94, -2.94], "O1": [0.07, -0.07], "O3": [0.14, -0.14], "O5": [0.07, -0.07], "O7": [0.03, -0.03], "F2": [0.06, -0.06]}, "list_of_orders": [{"order": "the ground state's order (spins opposed in none of the Mn5–Mn5 pairs at 2.83 Å, none of the Mn2–Mn4 pairs at 2.93 Å, all of the Mn1–Mn3 pairs at 2.93 Å, none of the Mn3–Mn6 pairs at 3.42 Å, none of the Mn2–Mn5 pairs at 3.42 Å, all of the Mn3–Mn5 pairs at 3.43 Å, all at 3.81 Å and all of the Mn1–Mn6 pairs at 4.01 Å)", "energy_meV_per_magnetic_atom": -10.8}, {"order": "spins opposed in none of the Mn5–Mn5 pairs at 2.83 Å, all of the Mn2–Mn4 pairs at 2.93 Å, all of the Mn1–Mn3 pairs at 2.93 Å, none of the Mn3–Mn6 pairs at 3.42 Å, none of the Mn2–Mn5 pairs at 3.42 Å, all of the Mn3–Mn5 pairs at 3.43 Å, all at 3.81 Å and all of the Mn1–Mn6 pairs at 4.01 Å", "energy_meV_per_magnetic_atom": -9.2}, {"order": "spins opposed in none of the Mn5–Mn5 pairs at 2.83 Å, none of the Mn2–Mn4 pairs at 2.93 Å, all of the Mn1–Mn3 pairs at 2.93 Å, all of the Mn3–Mn6 pairs at 3.42 Å, none of the Mn2–Mn5 pairs at 3.42 Å, all of the Mn3–Mn5 pairs at 3.43 Å, all at 3.81 Å and none of the Mn1–Mn6 pairs at 4.01 Å", "energy_meV_per_magnetic_atom": -9.1}, {"order": "spins opposed in all of the Mn5–Mn5 pairs at 2.83 Å, none of the Mn2–Mn4 pairs at 2.93 Å, all of the Mn1–Mn3 pairs at 2.93 Å, none of the Mn3–Mn6 pairs at 3.42 Å, half of the Mn2–Mn5 pairs at 3.42 Å, half of the Mn3–Mn5 pairs at 3.43 Å, half at 3.81 Å and all of the Mn1–Mn6 pairs at 4.01 Å", "energy_meV_per_magnetic_atom": -1.2}, {"order": "parallel spins", "energy_meV_per_magnetic_atom": 0}]}, "ground_state": {"method": "r²SCAN+U", "program": "dft", "energy_above_hull_meV_per_atom": 32}, "notes_on_the_results": {"notes": ["By their coarse meshes of k-points, the list's energies can be several meV off.", "Spins are parallel out to 2.90 Å, and opposed in all of the Mn1–Mn3 pairs at 2.92 Å and in none of the Mn6–Mn6 pairs at 2.93 Å.", "This is the lowest state found from 54 collinear starts. The list's distances and energies, per Mn, are from rougher runs with fewer k-points, on the structure relaxed from parallel spins. With the two compared states relaxed and with the full k-points, this state lies 12.8 meV per Mn below parallel spins. The list leaves out further states, from −6.9 up.", "The electrons with a U may settle in several states, and this is the lowest that a search found in this cell."]}}